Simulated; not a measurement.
{"material": "amorphous In₂O₃ on GaN", "family": "amorphous insulators on GaN and silicon carbide", "design": {"channel": "GaN", "host": "In", "guest": null, "share": 0.3, "nitrogen": 0}, "what": "one periodic stack of amorphous In₂O₃ and GaN(0001), with two interfaces", "formula": "Ga120In50H18N120O84", "method": "Quenched from the melt with the learned potential PET-MAD, and partly relaxed in r²SCAN with the channel's inner planes held. The barriers use this stack's line-up, HSE06 edges for the channel, and dielectric-dependent PBE0 edges for the vibrating glass. The channel is two mirrored halves, whose backs are capped with hydrogen and face each other across a gap.", "check_against_measurements": {"summary": "Barriers for holes were compared with 18 photoemission values from three groups, mostly of simple oxides on GaN. A change of insulator within one group's values was 0.63 eV off, against 1.03 eV for predicting no change, but among the metal oxides alone it was hardly better than predicting no change. Barriers for electrons failed the same check (1.6 eV off, no better than no change), and oxynitrides, the interface's own dipole and the other properties are unchecked.", "properties": {"barrier for holes": {"bar": "missed, with an error in a change of 0.63 eV, where 0.5 was allowed and predicting no change gives 1.03", "least_change_taken_as_resolved": "0.65 eV"}}, "failed": {"barrier for electrons": "an error in a change of 1.63 eV, against a bar of 0.50 and 1.60 for predicting no change"}}, "known_limit": "Against 12 measured cases on GaN and SiC, ten of this method's conduction edges were within about 0.8 eV, as often high as low. MgO's was about 3 eV too low, and that of an oxide of Al and Ti 1.5 eV too high. So a change in the barrier for electrons between insulators was no better than predicting none.", "caveats": ["By our own rule, a cell is partly crystallised if its cations' strongest Bragg peak is over half a perfect crystal's. Glassy ones have 0.15 to 0.4 of it, and some lie between.", "The hybrid's gaps of these glasses can miss those of real films by about 2 eV either way. Silica's is 9.9 eV against a measured 8.9 (Afanas'ev and Stesmans, 2000), and MgO's barriers on GaN are 2.3 eV for holes and 0.1 for electrons, against a measured 1.2 and 2.8 (Supardan and colleagues, 2019)."], "quench_ps": 13.8, "partly_crystallised": false, "strongest_bragg_peak_of_the_cations": 0.255, "barriers_ev": {"electrons": -1.256, "holes": 0.454}, "r2scan_gap_at_one_k_point_ev": 1.627, "largest_force_left_ev_angstrom": 0.049, "structure_from_learned_potential": {"lattice_angstrom": [[9.567, 5.524, 0.0], [-9.567, 5.524, 0.0], [0.0, 0.0, 47.539]], "sites_fractional": [["Ga", 0.006, 0.5026, 0.5899], ["Ga", 0.1715, 0.8343, 0.5898], ["Ga", 0.0059, 0.0009, 0.5903], ["Ga", 0.174, 0.3354, 0.5892], ["Ga", 0.341, 0.6693, 0.5908], ["Ga", 0.3404, 0.1687, 0.5891], ["Ga", 0.5068, 0.502, 0.5913], ["Ga", 0.672, 0.8341, 0.5905], ["Ga", 0.5077, 0.0009, 0.5891], ["Ga", 0.6753, 0.3364, 0.5907], ["Ga", 0.8404, 0.6678, 0.5911], ["Ga", 0.8393, 0.1684, 0.5897], ["N", 0.1739, 0.6683, 0.5769], ["N", 0.3392, 0.0015, 0.5763], ["N", 0.172, 0.1673, 0.5766], ["N", 0.3408, 0.5019, 0.5768], ["N", 0.5068, 0.8337, 0.5761], ["N", 0.5072, 0.3363, 0.577], ["N", 0.6731, 0.6675, 0.5775], ["N", 0.8383, 0.9999, 0.5768], ["N", 0.6733, 0.17, 0.5765], ["N", 0.8396, 0.5032, 0.5766], ["N", 0.0036, 0.8337, 0.5767], ["N", 0.007, 0.3359, 0.5764], ["Ga", 0.1678, 0.6668, 0.5359], ["Ga", 0.3339, 0.0, 0.5355], ["Ga", 0.167, 0.1665, 0.5356], ["Ga", 0.3346, 0.5006, 0.5359], ["Ga", 0.5008, 0.8331, 0.5356], ["Ga", 0.5012, 0.3342, 0.5359], ["Ga", 0.6676, 0.6667, 0.5362], ["Ga", 0.8338, 0.9997, 0.5358], ["Ga", 0.6676, 0.1674, 0.5357], ["Ga", 0.834, 0.5006, 0.5358], ["Ga", 0.0001, 0.8331, 0.5358], ["Ga", 0.0008, 0.3338, 0.5356], ["N", 0.0, 0.5, 0.5221], ["N", 0.1667, 0.8333, 0.5221], ["N", 0.0, 0.0, 0.5221], ["N", 0.1667, 0.3333, 0.5221], ["N", 0.3333, 0.6667, 0.5221], ["N", 0.3333, 0.1667, 0.5221], ["N", 0.5, 0.5, 0.5221], ["N", 0.6667, 0.8333, 0.5221], ["N", 0.5, 0.0, 0.5221], ["N", 0.6667, 0.3333, 0.5221], ["N", 0.8333, 0.6667, 0.5221], ["N", 0.8333, 0.1667, 0.5221], ["Ga", 0.0, 0.5, 0.4809], ["Ga", 0.1667, 0.8333, 0.4809], ["Ga", 0.0, 0.0, 0.4809], ["Ga", 0.1667, 0.3333, 0.4809], ["Ga", 0.3333, 0.6667, 0.4809], ["Ga", 0.3333, 0.1667, 0.4809], ["Ga", 0.5, 0.5, 0.4809], ["Ga", 0.6667, 0.8333, 0.4809], ["Ga", 0.5, 0.0, 0.4809], ["Ga", 0.6667, 0.3333, 0.4809], ["Ga", 0.8333, 0.6667, 0.4809], ["Ga", 0.8333, 0.1667, 0.4809], ["N", 0.1667, 0.6667, 0.4675], ["N", 0.3333, 1.0, 0.4675], ["N", 0.1667, 0.1667, 0.4675], ["N", 0.3333, 0.5, 0.4675], ["N", 0.5, 0.8333, 0.4675], ["N", 0.5, 0.3333, 0.4675], ["N", 0.6667, 0.6667, 0.4675], ["N", 0.8333, 1.0, 0.4675], ["N", 0.6667, 0.1667, 0.4675], ["N", 0.8333, 0.5, 0.4675], ["N", 0.0, 0.8333, 0.4675], ["N", 1.0, 0.3333, 0.4675], ["Ga", 0.1667, 0.6667, 0.4263], ["Ga", 0.3333, 1.0, 0.4263], ["Ga", 0.1667, 0.1667, 0.4263], ["Ga", 0.3333, 0.5, 0.4263], ["Ga", 0.5, 0.8333, 0.4263], ["Ga", 0.5, 0.3333, 0.4263], ["Ga", 0.6667, 0.6667, 0.4263], ["Ga", 0.8333, 1.0, 0.4263], ["Ga", 0.6667, 0.1667, 0.4263], ["Ga", 0.8333, 0.5, 0.4263], ["Ga", 0.0, 0.8333, 0.4263], ["Ga", 1.0, 0.3333, 0.4263], ["N", 0.0, 0.5, 0.4128], ["N", 0.1667, 0.8333, 0.4128], ["N", 0.0, 0.0, 0.4128], ["N", 0.1667, 0.3333, 0.4128], ["N", 0.3333, 0.6667, 0.4128], ["N", 0.3333, 0.1667, 0.4128], ["N", 0.5, 0.5, 0.4128], ["N", 0.6667, 0.8333, 0.4128], ["N", 0.5, 0.0, 0.4128], ["N", 0.6667, 0.3333, 0.4128], ["N", 0.8333, 0.6667, 0.4128], ["N", 0.8333, 0.1667, 0.4128], ["Ga", 0.0, 0.5, 0.3717], ["Ga", 0.1667, 0.8333, 0.3717], ["Ga", 0.0, 0.0, 0.3717], ["Ga", 0.1667, 0.3333, 0.3717], ["Ga", 0.3333, 0.6667, 0.3717], ["Ga", 0.3333, 0.1667, 0.3717], ["Ga", 0.5, 0.5, 0.3717], ["Ga", 0.6667, 0.8333, 0.3717], ["Ga", 0.5, 0.0, 0.3717], ["Ga", 0.6667, 0.3333, 0.3717], ["Ga", 0.8333, 0.6667, 0.3717], ["Ga", 0.8333, 0.1667, 0.3717], ["N", 0.1667, 0.6667, 0.3582], ["N", 0.3333, 1.0, 0.3582], ["N", 0.1667, 0.1667, 0.3582], ["N", 0.3333, 0.5, 0.3582], ["N", 0.5, 0.8333, 0.3582], ["N", 0.5, 0.3333, 0.3582], ["N", 0.6667, 0.6667, 0.3582], ["N", 0.8333, 1.0, 0.3582], ["N", 0.6667, 0.1667, 0.3582], ["N", 0.8333, 0.5, 0.3582], ["N", 0.0, 0.8333, 0.3582], ["N", 1.0, 0.3333, 0.3582], ["H", 0.3333, 1.0, 0.3368], ["H", 0.1667, 0.1667, 0.3368], ["H", 0.3333, 0.5, 0.3368], ["H", 0.5, 0.8333, 0.3368], ["H", 0.6667, 0.6667, 0.3368], ["H", 0.6667, 0.1667, 0.3368], ["H", 0.8333, 0.5, 0.3368], ["H", 0.0, 0.8333, 0.3368], ["H", 1.0, 0.3333, 0.3368], ["Ga", 0.9965, 0.4963, 0.001], ["Ga", 0.167, 0.8301, 0.9995], ["Ga", 0.9936, 0.9934, 0.001], ["Ga", 0.1628, 0.3294, 0.9969], ["Ga", 0.3283, 0.6625, 0.998], ["Ga", 0.3305, 0.164, 0.9984], ["Ga", 0.4965, 0.4951, 0.997], ["Ga", 0.661, 0.8317, 0.9999], ["Ga", 0.4991, 0.9989, 0.0012], ["Ga", 0.6583, 0.3282, 0.9995], ["Ga", 0.8304, 0.6614, 0.0065], ["Ga", 0.8321, 0.1626, 0.0002], ["N", 0.1637, 0.6641, 0.0135], ["N", 0.3292, 0.9975, 0.0135], ["N", 0.1622, 0.1627, 0.0124], ["N", 0.3313, 0.496, 0.0117], ["N", 0.4928, 0.8278, 0.0138], ["N", 0.4947, 0.3317, 0.0132], ["N", 0.663, 0.6629, 0.0124], ["N", 0.8276, 0.9951, 0.0142], ["N", 0.6675, 0.1671, 0.0139], ["N", 0.8272, 0.4941, 0.0145], ["N", 0.9993, 0.8281, 0.0137], ["N", 0.9993, 0.3303, 0.0133], ["Ga", 0.1672, 0.6667, 0.0543], ["Ga", 0.333, 0.0003, 0.0543], ["Ga", 0.1671, 0.1674, 0.0537], ["Ga", 0.3327, 0.4992, 0.0532], ["Ga", 0.4983, 0.8322, 0.0544], ["Ga", 0.4992, 0.3333, 0.054], ["Ga", 0.664, 0.6659, 0.0547], ["Ga", 0.8323, 0.9997, 0.0548], ["Ga", 0.6672, 0.167, 0.0545], ["Ga", 0.8325, 0.4975, 0.0555], ["Ga", 0.0018, 0.8342, 0.0553], ["Ga", 0.0007, 0.3325, 0.0542], ["N", 0.0, 0.5, 0.0681], ["N", 0.1667, 0.8333, 0.0681], ["N", 0.0, 0.0, 0.0681], ["N", 0.1667, 0.3333, 0.0681], ["N", 0.3333, 0.6667, 0.0681], ["N", 0.3333, 0.1667, 0.0681], ["N", 0.5, 0.5, 0.0681], ["N", 0.6667, 0.8333, 0.0681], ["N", 0.5, 0.0, 0.0681], ["N", 0.6667, 0.3333, 0.0681], ["N", 0.8333, 0.6667, 0.0681], ["N", 0.8333, 0.1667, 0.0681], ["Ga", 0.0, 0.5, 0.1093], ["Ga", 0.1667, 0.8333, 0.1093], ["Ga", 0.0, 0.0, 0.1093], ["Ga", 0.1667, 0.3333, 0.1093], ["Ga", 0.3333, 0.6667, 0.1093], ["Ga", 0.3333, 0.1667, 0.1093], ["Ga", 0.5, 0.5, 0.1093], ["Ga", 0.6667, 0.8333, 0.1093], ["Ga", 0.5, 0.0, 0.1093], ["Ga", 0.6667, 0.3333, 0.1093], ["Ga", 0.8333, 0.6667, 0.1093], ["Ga", 0.8333, 0.1667, 0.1093], ["N", 0.1667, 0.6667, 0.1227], ["N", 0.3333, 1.0, 0.1227], ["N", 0.1667, 0.1667, 0.1227], ["N", 0.3333, 0.5, 0.1227], ["N", 0.5, 0.8333, 0.1227], ["N", 0.5, 0.3333, 0.1227], ["N", 0.6667, 0.6667, 0.1227], ["N", 0.8333, 1.0, 0.1227], ["N", 0.6667, 0.1667, 0.1227], ["N", 0.8333, 0.5, 0.1227], ["N", 0.0, 0.8333, 0.1227], ["N", 1.0, 0.3333, 0.1227], ["Ga", 0.1667, 0.6667, 0.1639], ["Ga", 0.3333, 1.0, 0.1639], ["Ga", 0.1667, 0.1667, 0.1639], ["Ga", 0.3333, 0.5, 0.1639], ["Ga", 0.5, 0.8333, 0.1639], ["Ga", 0.5, 0.3333, 0.1639], ["Ga", 0.6667, 0.6667, 0.1639], ["Ga", 0.8333, 1.0, 0.1639], ["Ga", 0.6667, 0.1667, 0.1639], ["Ga", 0.8333, 0.5, 0.1639], ["Ga", 0.0, 0.8333, 0.1639], ["Ga", 1.0, 0.3333, 0.1639], ["N", 0.0, 0.5, 0.1774], ["N", 0.1667, 0.8333, 0.1774], ["N", 0.0, 0.0, 0.1774], ["N", 0.1667, 0.3333, 0.1774], ["N", 0.3333, 0.6667, 0.1774], ["N", 0.3333, 0.1667, 0.1774], ["N", 0.5, 0.5, 0.1774], ["N", 0.6667, 0.8333, 0.1774], ["N", 0.5, 0.0, 0.1774], ["N", 0.6667, 0.3333, 0.1774], ["N", 0.8333, 0.6667, 0.1774], ["N", 0.8333, 0.1667, 0.1774], ["Ga", 0.0, 0.5, 0.2185], ["Ga", 0.1667, 0.8333, 0.2185], ["Ga", 0.0, 0.0, 0.2185], ["Ga", 0.1667, 0.3333, 0.2185], ["Ga", 0.3333, 0.6667, 0.2185], ["Ga", 0.3333, 0.1667, 0.2185], ["Ga", 0.5, 0.5, 0.2185], ["Ga", 0.6667, 0.8333, 0.2185], ["Ga", 0.5, 0.0, 0.2185], ["Ga", 0.6667, 0.3333, 0.2185], ["Ga", 0.8333, 0.6667, 0.2185], ["Ga", 0.8333, 0.1667, 0.2185], ["N", 0.1667, 0.6667, 0.232], ["N", 0.3333, 1.0, 0.232], ["N", 0.1667, 0.1667, 0.232], ["N", 0.3333, 0.5, 0.232], ["N", 0.5, 0.8333, 0.232], ["N", 0.5, 0.3333, 0.232], ["N", 0.6667, 0.6667, 0.232], ["N", 0.8333, 1.0, 0.232], ["N", 0.6667, 0.1667, 0.232], ["N", 0.8333, 0.5, 0.232], ["N", 0.0, 0.8333, 0.232], ["N", 1.0, 0.3333, 0.232], ["H", 0.3333, 1.0, 0.2535], ["H", 0.1667, 0.1667, 0.2535], ["H", 0.3333, 0.5, 0.2535], ["H", 0.5, 0.8333, 0.2535], ["H", 0.6667, 0.6667, 0.2535], ["H", 0.6667, 0.1667, 0.2535], ["H", 0.8333, 0.5, 0.2535], ["H", 0.0, 0.8333, 0.2535], ["H", 1.0, 0.3333, 0.2535], ["O", 0.7941, 0.7624, 0.7297], ["O", 0.657, 0.119, 0.7855], ["O", 0.0884, 0.5308, 0.7331], ["O", 0.8724, 0.1328, 0.7237], ["O", 0.6542, 0.9058, 0.7514], ["O", 0.3521, 0.8486, 0.6779], ["In", 0.5098, 0.8393, 0.655], ["O", 0.62, 0.811, 0.9626], ["O", 0.9388, 0.4441, 0.9094], ["O", 0.8517, 0.6709, 0.6311], ["In", 0.034, 0.0301, 0.816], ["O", 0.9326, 0.9821, 0.7708], ["O", 0.2269, 0.367, 0.7311], ["O", 0.6897, 0.3542, 0.6292], ["In", 0.1198, 0.6234, 0.9355], ["In", 0.2079, 0.6923, 0.7038], ["In", 0.3387, 0.0599, 0.7128], ["O", 0.4023, 0.6873, 0.8508], ["In", 0.994, 0.1283, 0.9382], ["O", 0.3694, 0.6719, 0.6288], ["O", 0.681, 0.0684, 0.8577], ["O", 0.653, 0.3388, 0.9613], ["In", 0.4856, 0.5252, 0.7931], ["O", 0.016, 0.0038, 0.6294], ["O", 0.2119, 0.5556, 0.9032], ["In", 0.3231, 0.7558, 0.8821], ["O", 0.7755, 0.4104, 0.7375], ["In", 0.4876, 0.3214, 0.9319], ["O", 0.2884, 0.6327, 0.9601], ["O", 0.3799, 0.7077, 0.73], ["O", 0.9679, 0.691, 0.757], ["O", 0.498, 0.4978, 0.9573], ["In", 0.0834, 0.3568, 0.8136], ["O", 0.5095, 0.3379, 0.7899], ["O", 0.3624, 0.3452, 0.6754], ["O", 0.2257, 0.0873, 0.791], ["O", 0.2119, 0.7846, 0.8499], ["In", 0.3917, 0.2174, 0.8233], ["O", 0.9666, 0.4939, 0.9636], ["O", 0.34, 0.891, 0.7901], ["O", 0.98, 0.3119, 0.7703], ["In", 0.8415, 0.6026, 0.7182], ["In", 0.0331, 0.8002, 0.8516], ["O", 0.2603, 0.3759, 0.7888], ["O", 0.4227, 0.6749, 0.7872], ["In", 0.6227, 0.9651, 0.9353], ["O", 0.4869, 0.4436, 0.8375], ["O", 0.8654, 0.3331, 0.6822], ["In", 0.5277, 0.3326, 0.6541], ["In", 0.3079, 0.7271, 0.8165], ["In", 0.6109, 0.2677, 0.7635], ["O", 0.9971, 0.191, 0.895], ["O", 0.8374, 0.1559, 0.9611], ["O", 0.8596, 0.1719, 0.6277], ["O", 0.0257, 0.1807, 0.6764], ["In", 0.5907, 0.1811, 0.8827], ["In", 0.0136, 0.8514, 0.934], ["O", 0.6829, 0.8347, 0.63], ["O", 0.4199, 0.8826, 0.9145], ["O", 0.0154, 0.8294, 0.8071], ["O", 0.2164, 0.0991, 0.8465], ["In", 0.3471, 0.9981, 0.9378], ["In", 0.0265, 0.8333, 0.6564], ["In", 0.9353, 0.9786, 0.7192], ["In", 0.2287, 0.2153, 0.7593], ["In", 0.8565, 0.4951, 0.6563], ["In", 0.3551, 0.9973, 0.6494], ["O", 0.5873, 0.2526, 0.8416], ["O", 0.2022, 0.0113, 0.6757], ["In", 0.2566, 0.5398, 0.7596], ["O", 0.5243, 0.6658, 0.6808], ["O", 0.4064, 0.1355, 0.904], ["O", 0.1752, 0.8449, 0.6279], ["O", 0.5194, 0.5062, 0.6308], ["O", 0.5312, 0.5543, 0.7458], ["In", 0.8247, 0.097, 0.7693], ["O", 0.9975, 0.6655, 0.6853], ["O", 0.9544, 0.9552, 0.9639], ["O", 0.1369, 0.5613, 0.7949], ["O", 0.1102, 0.0453, 0.9169], ["O", 0.693, 0.511, 0.6808], ["In", 0.66, 0.7069, 0.9312], ["In", 0.4043, 0.5121, 0.8688], ["In", 0.3434, 0.5118, 0.6551], ["O", 0.6957, 0.6406, 0.8032], ["O", 0.1723, 0.4907, 0.6796], ["O", 0.9236, 0.1378, 0.8165], ["In", 0.1886, 0.1783, 0.8831], ["O", 0.1942, 0.3655, 0.8544], ["In", 0.4671, 0.9024, 0.7571], ["O", 0.1654, 0.8277, 0.9595], ["O", 0.4149, 0.245, 0.7366], ["O", 0.5096, 0.0164, 0.9635], ["O", 0.005, 0.4993, 0.6284], ["In", 0.015, 0.3417, 0.6504], ["O", 0.783, 0.3996, 0.7986], ["O", 0.1373, 0.0419, 0.7315], ["O", 0.4917, 0.6364, 0.9054], ["O", 0.3405, 0.3568, 0.9044], ["O", 0.5037, 0.1617, 0.6791], ["O", 0.2612, 0.8708, 0.7342], ["In", 0.5862, 0.7416, 0.7241], ["In", 0.7522, 0.2125, 0.8242], ["In", 0.8461, 0.014, 0.6536], ["O", 0.7054, 0.1515, 0.9132], ["In", 0.8396, 0.7656, 0.7755], ["O", 0.5127, 0.9927, 0.6272], ["In", 0.1621, 0.8825, 0.7718], ["O", 0.8476, 0.6115, 0.857], ["O", 0.1887, 0.3398, 0.6286], ["In", 0.8049, 0.3148, 0.9412], ["In", 0.9471, 0.4888, 0.7695], ["O", 0.3399, 0.1618, 0.9602], ["O", 0.8701, 0.8612, 0.6774], ["In", 0.4284, 0.4139, 0.7154], ["O", 0.5459, 0.0949, 0.7327], ["In", 0.0339, 0.3359, 0.7136], ["In", 0.0428, 0.3884, 0.8795], ["In", 0.6863, 0.1532, 0.699], ["In", 0.69, 0.6754, 0.656], ["O", 0.941, 0.3735, 0.8424], ["In", 0.1841, 0.1699, 0.6541], ["O", 0.1546, 0.3183, 0.9578], ["O", 0.7677, 0.9198, 0.9136], ["In", 0.6986, 0.4805, 0.8276], ["O", 0.942, 0.9343, 0.8561], ["O", 0.3519, 0.1758, 0.6284], ["O", 0.6492, 0.3855, 0.9018], ["O", 0.6775, 0.9792, 0.6801], ["In", 0.3226, 0.4947, 0.9346], ["O", 0.067, 0.7381, 0.9044], ["In", 0.8213, 0.0146, 0.8739], ["In", 0.8436, 0.5603, 0.8983], ["O", 0.8203, 0.6679, 0.9333]]}, "structure_after_r2scan": {"lattice_angstrom": [[9.567, 5.524, 0.0], [-9.567, 5.524, 0.0], [0.0, 0.0, 47.539]], "sites_fractional": [["Ga", 0.0049, 0.5034, 0.5898], ["Ga", 0.1704, 0.8345, 0.59], ["Ga", 0.0046, 0.0009, 0.5904], ["Ga", 0.1731, 0.336, 0.589], ["Ga", 0.3403, 0.67, 0.591], ["Ga", 0.3393, 0.1687, 0.5891], ["Ga", 0.5059, 0.5021, 0.5911], ["Ga", 0.6709, 0.8345, 0.5905], ["Ga", 0.5064, 0.0008, 0.5895], ["Ga", 0.674, 0.3364, 0.5908], ["Ga", 0.8396, 0.6683, 0.5911], ["Ga", 0.8382, 0.1685, 0.5893], ["N", 0.1732, 0.669, 0.577], ["N", 0.3383, 0.0016, 0.5765], ["N", 0.171, 0.1676, 0.5767], ["N", 0.3402, 0.5029, 0.577], ["N", 0.5059, 0.8341, 0.5764], ["N", 0.5062, 0.3364, 0.5771], ["N", 0.6724, 0.668, 0.5776], ["N", 0.8375, 0.0001, 0.5768], ["N", 0.6718, 0.1699, 0.5767], ["N", 0.8384, 0.5033, 0.5767], ["N", 0.003, 0.8342, 0.5768], ["N", 0.0062, 0.3367, 0.5764], ["Ga", 0.1678, 0.667, 0.5359], ["Ga", 0.3339, 0.0, 0.5356], ["Ga", 0.1669, 0.1665, 0.5356], ["Ga", 0.3347, 0.5009, 0.5358], ["Ga", 0.5007, 0.8332, 0.5356], ["Ga", 0.5012, 0.3342, 0.5359], ["Ga", 0.6676, 0.6669, 0.5361], ["Ga", 0.8337, 0.9997, 0.5358], ["Ga", 0.6672, 0.1673, 0.5357], ["Ga", 0.8338, 0.5006, 0.5358], ["Ga", 0.0, 0.8332, 0.5358], ["Ga", 0.0008, 0.334, 0.5355], ["N", 0.0, 0.5, 0.5221], ["N", 0.1667, 0.8333, 0.5221], ["N", 0.0, 0.0, 0.5221], ["N", 0.1667, 0.3333, 0.5221], ["N", 0.3333, 0.6667, 0.5221], ["N", 0.3333, 0.1667, 0.5221], ["N", 0.5, 0.5, 0.5221], ["N", 0.6667, 0.8333, 0.5221], ["N", 0.5, 0.0, 0.5221], ["N", 0.6667, 0.3333, 0.5221], ["N", 0.8333, 0.6667, 0.5221], ["N", 0.8333, 0.1667, 0.5221], ["Ga", 0.0, 0.5, 0.4809], ["Ga", 0.1667, 0.8333, 0.4809], ["Ga", 0.0, 0.0, 0.4809], ["Ga", 0.1667, 0.3333, 0.4809], ["Ga", 0.3333, 0.6667, 0.4809], ["Ga", 0.3333, 0.1667, 0.4809], ["Ga", 0.5, 0.5, 0.4809], ["Ga", 0.6667, 0.8333, 0.4809], ["Ga", 0.5, 0.0, 0.4809], ["Ga", 0.6667, 0.3333, 0.4809], ["Ga", 0.8333, 0.6667, 0.4809], ["Ga", 0.8333, 0.1667, 0.4809], ["N", 0.1667, 0.6667, 0.4675], ["N", 0.3333, 1.0, 0.4675], ["N", 0.1667, 0.1667, 0.4675], ["N", 0.3333, 0.5, 0.4675], ["N", 0.5, 0.8333, 0.4675], ["N", 0.5, 0.3333, 0.4675], ["N", 0.6667, 0.6667, 0.4675], ["N", 0.8333, 1.0, 0.4675], ["N", 0.6667, 0.1667, 0.4675], ["N", 0.8333, 0.5, 0.4675], ["N", 0.0, 0.8333, 0.4675], ["N", 1.0, 0.3333, 0.4675], ["Ga", 0.1667, 0.6667, 0.4263], ["Ga", 0.3333, 1.0, 0.4263], ["Ga", 0.1667, 0.1667, 0.4263], ["Ga", 0.3333, 0.5, 0.4263], ["Ga", 0.5, 0.8333, 0.4263], ["Ga", 0.5, 0.3333, 0.4263], ["Ga", 0.6667, 0.6667, 0.4263], ["Ga", 0.8333, 1.0, 0.4263], ["Ga", 0.6667, 0.1667, 0.4263], ["Ga", 0.8333, 0.5, 0.4263], ["Ga", 0.0, 0.8333, 0.4263], ["Ga", 1.0, 0.3333, 0.4263], ["N", 0.0, 0.5, 0.4128], ["N", 0.1667, 0.8333, 0.4128], ["N", 0.0, 0.0, 0.4128], ["N", 0.1667, 0.3333, 0.4128], ["N", 0.3333, 0.6667, 0.4128], ["N", 0.3333, 0.1667, 0.4128], ["N", 0.5, 0.5, 0.4128], ["N", 0.6667, 0.8333, 0.4128], ["N", 0.5, 0.0, 0.4128], ["N", 0.6667, 0.3333, 0.4128], ["N", 0.8333, 0.6667, 0.4128], ["N", 0.8333, 0.1667, 0.4128], ["Ga", 0.0, 0.5, 0.3717], ["Ga", 0.1667, 0.8333, 0.3717], ["Ga", 0.0, 0.0, 0.3717], ["Ga", 0.1667, 0.3333, 0.3717], ["Ga", 0.3333, 0.6667, 0.3717], ["Ga", 0.3333, 0.1667, 0.3717], ["Ga", 0.5, 0.5, 0.3717], ["Ga", 0.6667, 0.8333, 0.3717], ["Ga", 0.5, 0.0, 0.3717], ["Ga", 0.6667, 0.3333, 0.3717], ["Ga", 0.8333, 0.6667, 0.3717], ["Ga", 0.8333, 0.1667, 0.3717], ["N", 0.1667, 0.6667, 0.3582], ["N", 0.3333, 1.0, 0.3582], ["N", 0.1667, 0.1667, 0.3582], ["N", 0.3333, 0.5, 0.3582], ["N", 0.5, 0.8333, 0.3582], ["N", 0.5, 0.3333, 0.3582], ["N", 0.6667, 0.6667, 0.3582], ["N", 0.8333, 1.0, 0.3582], ["N", 0.6667, 0.1667, 0.3582], ["N", 0.8333, 0.5, 0.3582], ["N", 0.0, 0.8333, 0.3582], ["N", 1.0, 0.3333, 0.3582], ["H", 0.3333, 1.0, 0.3368], ["H", 0.1667, 0.1667, 0.3368], ["H", 0.3333, 0.5, 0.3368], ["H", 0.5, 0.8333, 0.3368], ["H", 0.6667, 0.6667, 0.3368], ["H", 0.6667, 0.1667, 0.3368], ["H", 0.8333, 0.5, 0.3368], ["H", 0.0, 0.8333, 0.3368], ["H", 1.0, 0.3333, 0.3368], ["Ga", 0.9964, 0.499, 0.0014], ["Ga", 0.165, 0.8315, 0.9993], ["Ga", 0.9907, 0.9941, 0.0011], ["Ga", 0.161, 0.3305, 0.9972], ["Ga", 0.3269, 0.665, 0.9977], ["Ga", 0.3299, 0.1664, 0.9989], ["Ga", 0.4944, 0.4977, 0.997], ["Ga", 0.6597, 0.8341, 0.9996], ["Ga", 0.496, 0.9996, 0.001], ["Ga", 0.657, 0.331, 0.9998], ["Ga", 0.8285, 0.6624, 0.0059], ["Ga", 0.8303, 0.1641, 0.0007], ["N", 0.1632, 0.6667, 0.0135], ["N", 0.3271, 0.9988, 0.0134], ["N", 0.1605, 0.1636, 0.0124], ["N", 0.3292, 0.498, 0.0116], ["N", 0.4917, 0.8297, 0.0137], ["N", 0.4937, 0.3346, 0.0133], ["N", 0.6615, 0.665, 0.0122], ["N", 0.8257, 0.9968, 0.0145], ["N", 0.6648, 0.168, 0.0137], ["N", 0.8265, 0.4959, 0.0146], ["N", 0.9976, 0.8292, 0.0136], ["N", 0.998, 0.332, 0.0134], ["Ga", 0.1674, 0.6673, 0.0543], ["Ga", 0.3326, 0.0002, 0.0543], ["Ga", 0.1667, 0.1674, 0.0537], ["Ga", 0.3324, 0.4996, 0.0532], ["Ga", 0.4981, 0.8325, 0.0543], ["Ga", 0.499, 0.3338, 0.0541], ["Ga", 0.6639, 0.6662, 0.0545], ["Ga", 0.8319, 0.9998, 0.0549], ["Ga", 0.6667, 0.167, 0.0545], ["Ga", 0.8324, 0.498, 0.0555], ["Ga", 0.0015, 0.834, 0.0552], ["Ga", 0.0005, 0.3328, 0.0543], ["N", 0.0, 0.5, 0.0681], ["N", 0.1667, 0.8333, 0.0681], ["N", 0.0, 0.0, 0.0681], ["N", 0.1667, 0.3333, 0.0681], ["N", 0.3333, 0.6667, 0.0681], ["N", 0.3333, 0.1667, 0.0681], ["N", 0.5, 0.5, 0.0681], ["N", 0.6667, 0.8333, 0.0681], ["N", 0.5, 0.0, 0.0681], ["N", 0.6667, 0.3333, 0.0681], ["N", 0.8333, 0.6667, 0.0681], ["N", 0.8333, 0.1667, 0.0681], ["Ga", 0.0, 0.5, 0.1093], ["Ga", 0.1667, 0.8333, 0.1093], ["Ga", 0.0, 0.0, 0.1093], ["Ga", 0.1667, 0.3333, 0.1093], ["Ga", 0.3333, 0.6667, 0.1093], ["Ga", 0.3333, 0.1667, 0.1093], ["Ga", 0.5, 0.5, 0.1093], ["Ga", 0.6667, 0.8333, 0.1093], ["Ga", 0.5, 0.0, 0.1093], ["Ga", 0.6667, 0.3333, 0.1093], ["Ga", 0.8333, 0.6667, 0.1093], ["Ga", 0.8333, 0.1667, 0.1093], ["N", 0.1667, 0.6667, 0.1227], ["N", 0.3333, 1.0, 0.1227], ["N", 0.1667, 0.1667, 0.1227], ["N", 0.3333, 0.5, 0.1227], ["N", 0.5, 0.8333, 0.1227], ["N", 0.5, 0.3333, 0.1227], ["N", 0.6667, 0.6667, 0.1227], ["N", 0.8333, 1.0, 0.1227], ["N", 0.6667, 0.1667, 0.1227], ["N", 0.8333, 0.5, 0.1227], ["N", 0.0, 0.8333, 0.1227], ["N", 1.0, 0.3333, 0.1227], ["Ga", 0.1667, 0.6667, 0.1639], ["Ga", 0.3333, 1.0, 0.1639], ["Ga", 0.1667, 0.1667, 0.1639], ["Ga", 0.3333, 0.5, 0.1639], ["Ga", 0.5, 0.8333, 0.1639], ["Ga", 0.5, 0.3333, 0.1639], ["Ga", 0.6667, 0.6667, 0.1639], ["Ga", 0.8333, 1.0, 0.1639], ["Ga", 0.6667, 0.1667, 0.1639], ["Ga", 0.8333, 0.5, 0.1639], ["Ga", 0.0, 0.8333, 0.1639], ["Ga", 1.0, 0.3333, 0.1639], ["N", 0.0, 0.5, 0.1774], ["N", 0.1667, 0.8333, 0.1774], ["N", 0.0, 0.0, 0.1774], ["N", 0.1667, 0.3333, 0.1774], ["N", 0.3333, 0.6667, 0.1774], ["N", 0.3333, 0.1667, 0.1774], ["N", 0.5, 0.5, 0.1774], ["N", 0.6667, 0.8333, 0.1774], ["N", 0.5, 0.0, 0.1774], ["N", 0.6667, 0.3333, 0.1774], ["N", 0.8333, 0.6667, 0.1774], ["N", 0.8333, 0.1667, 0.1774], ["Ga", 0.0, 0.5, 0.2185], ["Ga", 0.1667, 0.8333, 0.2185], ["Ga", 0.0, 0.0, 0.2185], ["Ga", 0.1667, 0.3333, 0.2185], ["Ga", 0.3333, 0.6667, 0.2185], ["Ga", 0.3333, 0.1667, 0.2185], ["Ga", 0.5, 0.5, 0.2185], ["Ga", 0.6667, 0.8333, 0.2185], ["Ga", 0.5, 0.0, 0.2185], ["Ga", 0.6667, 0.3333, 0.2185], ["Ga", 0.8333, 0.6667, 0.2185], ["Ga", 0.8333, 0.1667, 0.2185], ["N", 0.1667, 0.6667, 0.232], ["N", 0.3333, 1.0, 0.232], ["N", 0.1667, 0.1667, 0.232], ["N", 0.3333, 0.5, 0.232], ["N", 0.5, 0.8333, 0.232], ["N", 0.5, 0.3333, 0.232], ["N", 0.6667, 0.6667, 0.232], ["N", 0.8333, 1.0, 0.232], ["N", 0.6667, 0.1667, 0.232], ["N", 0.8333, 0.5, 0.232], ["N", 0.0, 0.8333, 0.232], ["N", 1.0, 0.3333, 0.232], ["H", 0.3333, 1.0, 0.2535], ["H", 0.1667, 0.1667, 0.2535], ["H", 0.3333, 0.5, 0.2535], ["H", 0.5, 0.8333, 0.2535], ["H", 0.6667, 0.6667, 0.2535], ["H", 0.6667, 0.1667, 0.2535], ["H", 0.8333, 0.5, 0.2535], ["H", 0.0, 0.8333, 0.2535], ["H", 1.0, 0.3333, 0.2535], ["O", 0.7846, 0.7518, 0.731], ["O", 0.6398, 0.0982, 0.7868], ["O", 0.0716, 0.5071, 0.734], ["O", 0.8732, 0.1221, 0.7254], ["O", 0.6392, 0.8893, 0.7507], ["O", 0.3441, 0.8494, 0.6799], ["In", 0.5041, 0.8395, 0.6562], ["O", 0.6181, 0.8199, 0.9622], ["O", 0.9343, 0.4485, 0.9096], ["O", 0.8486, 0.6705, 0.6312], ["In", 0.0284, 0.0119, 0.8204], ["O", 0.9157, 0.9733, 0.7785], ["O", 0.2072, 0.343, 0.7321], ["O", 0.6854, 0.3533, 0.6294], ["In", 0.1157, 0.6307, 0.9346], ["In", 0.1969, 0.6788, 0.7046], ["In", 0.3257, 0.0371, 0.7133], ["O", 0.4264, 0.6944, 0.8491], ["In", 0.9871, 0.1279, 0.9382], ["O", 0.3633, 0.673, 0.6294], ["O", 0.674, 0.0642, 0.86], ["O", 0.6544, 0.347, 0.9617], ["In", 0.4735, 0.5074, 0.7927], ["O", 0.011, 0.0023, 0.6297], ["O", 0.2079, 0.5619, 0.9039], ["In", 0.3539, 0.7542, 0.8828], ["O", 0.7602, 0.3897, 0.7367], ["In", 0.4889, 0.3298, 0.933], ["O", 0.2859, 0.6391, 0.9598], ["O", 0.3656, 0.6878, 0.7301], ["O", 0.9534, 0.6717, 0.7581], ["O", 0.4918, 0.5028, 0.9573], ["In", 0.0704, 0.3428, 0.8161], ["O", 0.4862, 0.3178, 0.7879], ["O", 0.3557, 0.3434, 0.6752], ["O", 0.2149, 0.0673, 0.7931], ["O", 0.2115, 0.7618, 0.8527], ["In", 0.3844, 0.2068, 0.8232], ["O", 0.969, 0.5009, 0.9639], ["O", 0.3284, 0.8705, 0.7915], ["O", 0.9485, 0.2839, 0.7777], ["In", 0.8304, 0.5895, 0.7194], ["In", 0.0339, 0.7803, 0.855], ["O", 0.2428, 0.3567, 0.7892], ["O", 0.4105, 0.656, 0.787], ["In", 0.6239, 0.9771, 0.9353], ["O", 0.4796, 0.4324, 0.8369], ["O", 0.8603, 0.3291, 0.6821], ["In", 0.5231, 0.3319, 0.6542], ["In", 0.2984, 0.7064, 0.8179], ["In", 0.5986, 0.2511, 0.7643], ["O", 0.01, 0.1979, 0.8956], ["O", 0.8329, 0.1577, 0.9615], ["O", 0.8565, 0.1716, 0.6273], ["O", 0.0201, 0.1791, 0.6761], ["In", 0.5763, 0.1704, 0.8832], ["In", 0.9955, 0.846, 0.9345], ["O", 0.6782, 0.8344, 0.6301], ["O", 0.43, 0.9088, 0.9111], ["O", 0.0082, 0.8101, 0.8094], ["O", 0.2149, 0.1088, 0.8482], ["In", 0.3369, 0.0007, 0.9373], ["In", 0.0211, 0.8301, 0.6568], ["In", 0.9243, 0.9633, 0.7181], ["In", 0.2076, 0.1901, 0.7613], ["In", 0.8522, 0.4943, 0.6564], ["In", 0.3491, 0.9966, 0.6498], ["O", 0.5758, 0.2412, 0.8418], ["O", 0.1933, 0.0089, 0.6767], ["In", 0.2418, 0.5205, 0.7602], ["O", 0.5205, 0.6691, 0.6803], ["O", 0.3896, 0.1384, 0.9031], ["O", 0.1709, 0.8448, 0.6283], ["O", 0.5154, 0.5053, 0.6308], ["O", 0.5183, 0.5345, 0.7451], ["In", 0.8033, 0.0755, 0.7687], ["O", 0.9912, 0.6611, 0.6864], ["O", 0.9403, 0.9521, 0.9645], ["O", 0.1246, 0.547, 0.7949], ["O", 0.1143, 0.0455, 0.9216], ["O", 0.6892, 0.5089, 0.6806], ["In", 0.6524, 0.7172, 0.9299], ["In", 0.4036, 0.5088, 0.8678], ["In", 0.3407, 0.5118, 0.655], ["O", 0.6841, 0.6212, 0.8022], ["O", 0.1679, 0.4878, 0.6797], ["O", 0.9277, 0.125, 0.8295], ["In", 0.206, 0.1675, 0.8879], ["O", 0.1958, 0.4017, 0.853], ["In", 0.452, 0.8836, 0.7578], ["O", 0.1571, 0.8288, 0.9589], ["O", 0.3893, 0.2181, 0.7367], ["O", 0.4955, 0.0097, 0.9632], ["O", 0.0013, 0.5002, 0.6285], ["In", 0.0112, 0.3415, 0.6495], ["O", 0.7622, 0.3831, 0.798], ["O", 0.1123, 0.0088, 0.7353], ["O", 0.4817, 0.6469, 0.9045], ["O", 0.3414, 0.3658, 0.9045], ["O", 0.496, 0.1607, 0.6796], ["O", 0.2488, 0.8516, 0.7357], ["In", 0.5727, 0.7219, 0.7245], ["In", 0.7401, 0.1998, 0.825], ["In", 0.8393, 0.013, 0.6534], ["O", 0.6981, 0.1644, 0.9148], ["In", 0.8361, 0.7577, 0.7775], ["O", 0.5061, 0.9906, 0.6277], ["In", 0.1506, 0.8632, 0.7739], ["O", 0.8387, 0.5991, 0.8573], ["O", 0.1855, 0.3399, 0.6285], ["In", 0.8088, 0.3225, 0.9425], ["In", 0.9331, 0.4701, 0.7706], ["O", 0.3453, 0.1695, 0.9607], ["O", 0.8625, 0.8576, 0.6774], ["In", 0.4056, 0.388, 0.7165], ["O", 0.5348, 0.0804, 0.7332], ["In", 0.0262, 0.3225, 0.7116], ["In", 0.0381, 0.3916, 0.8797], ["In", 0.6749, 0.1559, 0.6991], ["In", 0.6848, 0.6737, 0.6557], ["O", 0.9232, 0.3655, 0.8434], ["In", 0.1793, 0.1684, 0.6537], ["O", 0.1493, 0.3189, 0.9581], ["O", 0.7704, 0.9316, 0.9129], ["In", 0.6921, 0.4705, 0.8286], ["O", 0.9471, 0.9147, 0.8609], ["O", 0.3478, 0.1746, 0.6286], ["O", 0.6324, 0.3831, 0.9003], ["O", 0.6742, 0.9859, 0.6799], ["In", 0.314, 0.496, 0.9348], ["O", 0.0466, 0.7372, 0.904], ["In", 0.8378, 0.0266, 0.8717], ["In", 0.8272, 0.5545, 0.8991], ["O", 0.8019, 0.6631, 0.934]]}, "definitions": "The barrier for holes is the channel's valence edge less the insulator's, and that for electrons is the insulator's conduction edge less the channel's. By our own rule, the glass's valence edge passes over one filled level for every 20 anions, which in oxides usually puts it 0.2 to 0.7 eV under the highest, and with nitrogen can put it further. Its conduction edge passes over up to as many empty levels that are spread over fewer than ten atoms.", "run_times": ["r²SCAN and HSE06 on the channel's crystal (4 atoms): 11 s on 16 vCPUs (Intel Xeon).", "melt, quench and vibrations of the glass with PET-MAD, 6 runs (115 atoms): 1,498 to 3,510 s each on 4 vCPUs (AMD EPYC, Intel Xeon).", "r²SCAN relaxation of the glass in the DFT code, 6 runs (115 atoms): 99 to 531 s each on 16 vCPUs (AMD EPYC, Intel Xeon).", "levels of the glass in the DFT code, once with HSE06 and twice with dielectric-dependent PBE0, 6 runs (115 atoms): 359 to 813 s each on 16 vCPUs (AMD EPYC, Intel Xeon).", "melt and quench of the insulator on the channel with PET-MAD, 10 runs (302 atoms): 942 to 2,006 s each on 16 vCPUs (AMD EPYC, Intel Xeon).", "r²SCAN relaxation of the stack in the DFT code, 10 runs (392 atoms): 394 to 860 s each on 16 vCPUs (AMD EPYC, Intel Xeon)."]}